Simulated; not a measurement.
{"formula": "Zr5C4N", "space_group": "Immm", "property": "orbital make-up of the electronic states", "method": {"name": "r²SCAN, with Löwdin's projections of the states", "program": "our DFT code", "known_error": "In our tests on 61 crystals, our DFT code and VASP agreed within 0.05 eV on a centre and 1 point on a share nine times in ten, but another choice of orbitals often changes a share by 10 to 60% of itself, and typically moves a centre by 0.1 eV, or by 0.3 for an early metal's d and 0.7 for a metal's p."}, "notes": ["Our DFT code projects the states on free atoms' orbitals, made orthogonal by Löwdin's method, and our own script averages over energy, so counts and shares are approximate.", "A shell's centre is the mean energy of the middle 80% of its filled states, over all its element's atoms, and its marks are the means around their 10% and 90% points. Its count includes its share of the bonds, so a formally empty shell has one too.", "What a shell has below the lowest energy that is counted, as in the 2s bands of N, O and F, is left out, so its count can be short.", "Energies are from the Fermi level, and states are counted down to −12 eV. A shell may have gaps between its marks, so its centre is a mean and needn't be a level. Weight in a distant band can pull a mark far out, and the centre too.", "Densities of states are of both spins, and are converged to about 5%, except beside narrow peaks and in dips. Those at the Fermi level are averaged over about 0.1 eV, so beside a steep edge they take in its tail.", "The rest of the states lies in shells that aren't named, such as most elements' outer s, or in no orbital, as between the atoms. Most metals' empty p shells aren't projected on, so their neighbours' counts and shares take in part of that weight."], "structure": {"cell": {"a": 3.317, "b": 4.683, "c": 16.587}, "sites": [["Zr", "2a", 0, 0, 0], ["Zr", "4i", 0, 0, 0.2], ["Zr", "4i", 0, 0, 0.3988], ["C", "4j", 0.5, 0, 0.0987], ["C", "4j", 0.5, 0, 0.302], ["N", "2d", 0.5, 0, 0.5]], "relaxed_in": "r²SCAN", "starting_structure": "a calculated one from the Alexandria database"}, "values": {"filled_shells": {"Zr 4d": {"electrons_per_atom": 2.7, "centre_eV": -3.63, "lower_mark_eV": -8.9, "upper_mark_eV": -1.7}, "C 2p": {"electrons_per_atom": 3.3, "centre_eV": -2.97, "lower_mark_eV": -4.6, "upper_mark_eV": -1.5}, "N 2p": {"electrons_per_atom": 4.2, "centre_eV": -4.36, "lower_mark_eV": -5.5, "upper_mark_eV": -2.6}}, "states_at_the_fermi_level_per_eV_per_atom": 0.16, "mean_states_per_eV_per_atom_in_ranges_from_the_fermi_level": {"−1.5 to 0 eV": 0.16, "−0.3 to 0 eV": 0.15, "0 to 0.3 eV": 0.17, "0 to 1.5 eV": 0.25}, "shares_at_the_fermi_level_percent": {"Zr 4d": 57, "C 2p": 34, "N 2p": 5, "the rest": 4}, "states_at_the_fermi_level_per_eV_per_atom_of_its_element": {"Zr 4d": 0.19, "C 2p": 0.14, "N 2p": 0.081}}, "ground_state": {"method": "r²SCAN", "program": "our DFT code", "energy_above_hull_meV_per_atom": 0, "magnetic_order": "none"}, "notes_on_the_results": {"notes": ["Within 1.5 eV of the Fermi level the density of states, per eV and atom and averaged over about 0.1 eV, is highest (0.33) at the upper end of that range. Within 1.5 eV of the Fermi level it is lowest (0.11) at −0.70 eV."]}, "run_times": {"this_property": ["Our DFT code, r²SCAN single point with density of states (10 atoms, 11×11×11 k-mesh, 20×20×20 k-mesh for the density of states): 54 s on 16 vCPUs (AMD EPYC)."]}}